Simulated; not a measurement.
{"formula": "MgCoCr4O8", "space_group": "F-43m", "property": "relaxed structure and formation energy", "method": {"name": "r²SCAN+U (U = 2.3 eV on Co and 1 eV on Cr)", "program": "dft", "known_error": "On oxides and halides with a U in our tests, it missed measured formation enthalpies by 0.03 eV per atom and volumes by 1% on average. Its competing phases and elements may have used any of our builds. Put on one zero, their energies agreed within 0.13 meV per atom in nine of ten, but about one magnetic run in fifty ended in another state."}, "notes": ["A learned potential took the relaxation's first steps, and DFT finished it. No distortion of lower symmetry was looked for, except any that an order of spins or orbitals brings, so the crystal may be unstable against one.", "The hull is built from a list of measured and predicted phases of these elements, in the same method. Most of those were relaxed by a learned potential and then loosely by DFT, which in a few left the potential's cell as it was.", "The energies of the metals with a U, and of O₂, F₂ and Cl₂, each have a shift that is fitted to measured formation enthalpies.", "A label such as O1 counts that element's sites, in the structure's order.", "The formation energy is relative to hcp Mg, Co's fitted energy, Cr's fitted energy and O₂'s fitted energy.", "Our list of phases has no other structure of this formula, so none was compared.", "Its gap is called direct or indirect in the zone of the magnetic cell, which is twice as large as the crystal's primitive cell and folds its bands.", "In our tests on oxides, the gap in r²SCAN with a U missed measured ones by 0.5 eV on average, and was about as often too wide as too narrow.", "r²SCAN+U can choose the wrong magnetic order, or give one to a crystal that really has none."], "caution": "Some of these results are doubtful; see the notes after them.", "structure": {"cell": {"a": 8.347}, "sites": [["Mg", "4a", 0, 0, 0], ["Co", "4c", 0.25, 0.25, 0.25], ["Cr", "16e", 0.6254, 0.6254, 0.6254], ["O", "16e", 0.3866, 0.3866, 0.3866], ["O", "16e", 0.864, 0.864, 0.864]], "relaxed_in": "r²SCAN+U (U = 2.3 eV on Co and 1 eV on Cr)", "before_relaxation": {"source": "a calculated one, made by putting other elements into a structure from the Materials Project or the Crystallography Open Database and relaxing it with the learned potential PET-OMat", "space_group": "F-43m", "cell": {"a": 8.486}, "sites": [["Mg", "4a", 0, 0, 0], ["Co", "4c", 0.25, 0.25, 0.25], ["Cr", "16e", 0.6254, 0.6254, 0.6254], ["O", "16e", 0.3862, 0.3862, 0.3862], ["O", "16e", 0.8638, 0.8638, 0.8638]]}}, "values": {"formation_energy_eV_per_atom": -2.375, "energy_above_hull_meV_per_atom": 1, "band_gap_eV": 3.02, "gap_is_direct": false, "least_direct_gap_eV": 3.05, "density_g_per_cm3": 4.79, "volume_Å3_per_atom": 10.38, "magnetic_order": "antiferromagnetic", "kind_of_order_is_decided_in_this_method": true, "net_moment_μB_per_formula_unit": 0.0, "dimensions_of_bonding": 3, "is_polar": false, "nearest_neighbours_Å": {"Mg–O": 1.97, "Co–O": 1.98, "Cr–O": 2.0}, "neighbours": {"Mg": "4 O at 1.97 Å [MgO₄ tetrahedron]", "Co": "4 O at 1.98 Å [CoO₄ tetrahedron]", "Cr": "6 O at 2.00 Å [CrO₆ octahedron, angles 84 to 96°]", "O1": "1 Co at 1.98 Å and 3 Cr at 2.00 Å", "O2": "1 Mg at 1.97 Å and 3 Cr at 2.00 Å"}, "shortest_distances_of_other_pairs_Å": {"Cr–Cr": 2.94, "Mg–Cr": 3.46, "Co–Cr": 3.46, "Mg–Co": 3.61}, "lowest_mixture_of_other_formulas": [{"formula": "CoCr2O4", "space_group": "Fd-3m", "share_of_atoms": 0.5, "formation_energy_eV_per_atom": -2.13, "structure_is_from": "the Materials Project"}, {"formula": "MgCr2O4", "space_group": "Fd-3m", "share_of_atoms": 0.5, "formation_energy_eV_per_atom": -2.621, "structure_is_from": "the Materials Project"}], "energy_above_that_mixture_meV_per_atom": 1}, "notes_on_the_results": {"notes": ["Through its 4 O, Mg shares corners with 12 Cr. Through its 4 O, Co shares corners with 12 Cr. Through its 6 O, Cr shares edges with 6 Cr, and corners with 3 Mg and 3 Co.", "In rougher runs, whose k-points may differ, another magnetic order lies only 0.5 meV per Co or Cr atom above the one that is given, and has a gap in r²SCAN+U that is about 0.3 eV narrower.", "In its magnetic order, a distortion strains the crystal by up to 0.5% and shifts atoms by up to 0.02 Å, which is averaged out in the structure that is given.", "Occupations of the d shells' natural orbitals, out of 1 for each spin, with U = 2.3 eV on Co and 1 eV on Cr: Co, majority 1.00 × 2, 0.99 × 3 and minority 0.99 × 2, 0.10 × 3; Cr, majority 0.98 × 3, 0.31, 0.30 and minority 0.24 × 2, 0.09 × 3.", "The electrons with a U may settle in several states, and this is the lowest that a search found in this cell."]}, "run_times": {"relaxation_and_ground_state": ["The learned potential PET-OMat, first guess at the structure, which DFT may not use (14 atoms): 7 s on 4 vCPUs (AMD EPYC).", "r²SCAN+U single point, 16 runs (spin-polarised): from 9 s (14 atoms, 4×4×4 k-mesh, light settings) to 27 s (28 atoms, 24 k-points, light settings) on 4 vCPUs, summing to 3.9 min.", "r²SCAN+U single point, 4 runs (spin-polarised): from 11 s (28 atoms, 32 k-points, light settings) to 88 s (28 atoms, 256 k-points) on 16 vCPUs (AMD EPYC), summing to 2.1 min.", "r²SCAN+U search for the lowest filling of the orbitals, 2 runs (spin-polarised, light settings): 40 s (14 atoms, 16 k-points) and 50 s (28 atoms, 15 k-points) on 4 vCPUs (AMD EPYC).", "r²SCAN+U relaxation, 2 runs (14 atoms, 4×4×4 k-mesh, spin-polarised, 5 steps): 20 to 24 s each on 4 vCPUs (AMD EPYC).", "r²SCAN+U relaxation, 2 runs (28 atoms, spin-polarised): 14 s (36 k-points, 4 steps) and 27 s (32 k-points, 5 steps) on 16 vCPUs.", "r²SCAN+U single point (14 atoms, 4×4×4 k-mesh, light settings): 8 s on 4 vCPUs (Intel Xeon).", "r²SCAN+U single point with band energies, 3 runs (28 atoms, 256 k-points, spin-polarised): from 73 s (bands at 22 k-points) to 97 s (bands at 86 k-points) on 16 vCPUs (AMD EPYC), summing to 4.1 min.", "Together these used 2.3 vCPU-hours."]}}